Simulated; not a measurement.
{"property": "how strain changes a hop's barrier", "host": "bixbyite Y2O3", "formula": "Y2O3", "defect": "an interstitial Cl", "symbol": "Cl_i", "method": "Plane-wave PAW DFT, in a supercell of 160 sites with one k-point away from Γ, Gaussian smearing of 0.01 eV and no symmetry, at 0 K and without vibrations, dispersion or spin–orbit coupling. The starts are the lowest form and the highest saddle of the lowest path for long-range travel that a search with elastic bands had found in r²SCAN, without strain and with an older build. r²SCAN relaxed the atoms to 0.005 eV/Å without strain, and to 0.01 at each strain of the series. The saddle, to twice those forces, came from a minimum-mode search that tested its curvature and order once but not its ends, and was mostly followed by relaxations across that mode and our own Newton steps along it. HSE06 and PBEsol each moved the atoms again, without strain. Each method has its own lattice and elastic constants, and its cutoff's middle is 570 eV in r²SCAN, 510 eV in HSE06 and 510 eV in PBEsol. Each relaxed cell was searched for lower electronic states. A strained one starts from the unstrained structure and magnetic order, so another form may come lower under strain. Dipoles come from the stress less the perfect supercell's, averaged over the defect's own symmetry. Charged formation energies have Kumagai and Oba's correction, with r²SCAN's static permittivity and its slope in the strain. Their dipoles take the band edge's own slope, in place of the program's estimated offset. A barrier is a plain difference of energies.", "known_error": "This kind missed its check against measurements. The main methods missed five measured migration volumes, all small, by 93% of their mean size on average. Only one was in a host with a gap, germanium, where r²SCAN has the right sign but over twice the size. No saddle's anisotropy was checked. A migration volume can depend on the supercell's size, mostly in oxides and Ge. In r²SCAN a larger supercell changed 13 of 77 migration volumes by over 10% and 0.5 Å³, with a median of 19% among those. Ten of them were among the 32 in oxides, and two among the five in Ge.", "definitions": "Strain and stress are positive in tension. The conventional cell's a lies along x and its b in the plane of x and y, and tensors are listed as xx, yy, zz, yz, xz and xy. The elastic dipole is minus the formation energy's slope in the strain, with the atoms' chemical potentials fixed. The relaxation volume is that energy's slope in the pressure, where 1 Å³ is 6.24 meV/GPa. It's the crystal's change of volume at a fixed number of sites. An atom's listed neighbours are only its nearest, and may leave out bonds that are over about a tenth longer. A charged defect's values depend on where its electrons go, and have the Fermi level tied to the valence band's top unless they name the conduction band. Where a strain splits either edge, dipoles and slopes take its mean. The barrier is the saddle's energy over the lowest form's, which needn't lie beside it, and leaves out the defect's formation. The migration dipole is the saddle's less the mean over the lowest form's orientations, and a positive migration volume means that pressure raises the barrier. Under biaxial strain the crystal is a film on the named plane with a free face, and under uniaxial stress a bar along the named direction with free sides, both by linear elasticity. Slopes are for the printed orientation under each equivalent plane or direction. The series takes at each sign the one that lowers the energy most, as if the defect could turn, and does so for the form and the saddle separately, so it gives the easiest copy of this hop, which needn't be enough for long-range travel. The barrier's slopes hold only while a strain splits the lowest form's orientations by less than kT.", "notes": ["In its lowest form the added Cl has taken a site of O, and the lattice nearby has made room for the O that it ousted.", "Another form lay within 0.15 eV of the lowest, and could fall below it under strain.", "This charge needn't be the stable one at a given Fermi level."], "host_crystal": {"space_group": "Ia-3", "a_b_c_Å": {"r²SCAN": [10.609, 10.609, 10.609], "HSE06": [10.587, 10.587, 10.587], "PBEsol": [10.544, 10.544, 10.544]}, "volume_per_atom_Å3": {"r²SCAN": 14.93, "HSE06": 14.83, "PBEsol": 14.65}, "bulk_modulus_GPa": {"r²SCAN": 149, "HSE06": 149, "PBEsol": 149}, "elastic_constants_in_r²SCAN_GPa": {"C11": 223, "C12": 112, "C44": 75}, "band_gap_eV": {"r²SCAN": 4.67, "HSE06": 5.69, "PBEsol": 4.12}, "gap_under_pressure_meV_per_GPa": {"r²SCAN": 27.2, "HSE06": 28.9, "PBEsol": 25.6}}, "lowest_form": {"charge": 1, "net_spin_μB": 0, "structure_in_r²SCAN": {"point_group_within_0.1_Å": "1", "in_words": "One Cl has 3 Y at 2.55 to 2.61 Å, 1 Y at 2.77 Å and 3 O at 2.82 to 2.94 Å, and lies 0.34 Å from a site of O, which in the perfect crystal has 4 neighbours at a mean 2.28 Å. One O has 1 O at 1.48 Å and 3 Y at 2.25 to 2.34 Å, and lies 0.64 Å from a site of O, which in the perfect crystal has 4 neighbours at a mean 2.28 Å. One O lies between the sites, with 1 O at 1.48 Å and 3 Y at 2.23 to 2.39 Å. The host's other largest moves are Y by 0.46 Å and Y by 0.31 Å.", "nearest_atoms_Å": ["O -0.24 1.13 -0.06", "O -1.17 0.00 -0.26", "Cl 1.41 -1.13 0.32", "Y 0.39 -0.23 -1.84", "Y 0.24 2.47 1.69", "Y -2.25 -0.34 1.69", "Y -2.15 2.02 -1.06", "Y 0.74 -3.16 1.80", "Y 3.36 -0.27 1.81", "Y 3.21 -2.67 -1.10", "O 2.11 -1.72 3.12"]}, "Bader_charges_and_volumes_in_r²SCAN": "Cl -0.78 e and 23.0 Å³; O -0.80 e and 12.3 Å³; O -0.74 e and 11.1 Å³; the perfect host's O -1.47 e and 16.2 Å³; the perfect host's Y +2.21 e and 12.9 Å³", "elastic_dipole_eV": {"r²SCAN": [15.4, 17.8, 20.8, -0.7, 2.2, 1.1], "HSE06": [15.5, 18.0, 21.0, -0.7, 2.1, 1.2], "PBEsol": [14.9, 17.0, 20.1, -0.6, 2.1, 1.1]}, "relaxation_volume_Å3": {"r²SCAN": 19.4, "HSE06": 19.6, "PBEsol": 18.7}, "relaxation_volume_with_the_Fermi_level_at_the_conduction_band_Å3": {"r²SCAN": 23.7, "HSE06": 24.2, "PBEsol": 22.8}}, "saddle": {"charge": 1, "net_spin_μB": 0, "structure_in_r²SCAN": {"point_group_within_0.1_Å": "1", "in_words": "One Cl lies between the sites, with 1 O at 1.69 Å. The host's other largest moves are O by 0.57 Å, Y by 0.34 Å and Y by 0.32 Å.", "nearest_atoms_Å": ["Cl 0.00 0.00 0.00", "O 0.50 -1.50 -0.59", "Y 2.36 0.08 1.04", "Y -0.30 -2.80 1.01"]}, "Bader_charges_and_volumes_in_r²SCAN": "Cl -0.01 e and 17.4 Å³", "elastic_dipole_eV": {"r²SCAN": [15.0, 18.1, 16.2, -1.3, 3.3, -2.9], "HSE06": [15.0, 18.5, 16.3, -1.5, 3.7, -2.9], "PBEsol": [14.4, 17.2, 15.5, -0.9, 2.8, -2.8]}, "relaxation_volume_Å3": {"r²SCAN": 17.7, "HSE06": 17.8, "PBEsol": 16.9}, "relaxation_volume_with_the_Fermi_level_at_the_conduction_band_Å3": {"r²SCAN": 22.0, "HSE06": 22.5, "PBEsol": 21.0}}, "hop": {"largest_moves_between_its_ends": "Cl by (0.9, 0.3, 0.5) Å", "barrier_eV": {"r²SCAN": 1.55, "HSE06": 1.63, "PBEsol": 1.28}, "migration_dipole_eV": {"r²SCAN": [-3.1, 0.0, -1.8, -1.3, 3.3, -2.9], "HSE06": [-3.2, 0.3, -1.9, -1.5, 3.7, -2.9], "PBEsol": [-3.0, -0.1, -1.9, -0.9, 2.8, -2.8]}, "migration_volume_Å3": {"r²SCAN": -1.7, "HSE06": -1.7, "PBEsol": -1.8}, "slopes_of_the_barrier": {"meV_per_%_of_biaxial_strain": {"(0 0 1)": {"r²SCAN": 12, "HSE06": 10, "PBEsol": 12}, "(0 1 0)": {"r²SCAN": 49, "HSE06": 54, "PBEsol": 47}, "(1 0 0)": {"r²SCAN": -13, "HSE06": -15, "PBEsol": -11}}, "meV_per_%_of_strain_under_uniaxial_stress": {"[1 1 0]": {"r²SCAN": 40, "HSE06": 39, "PBEsol": 38}, "[1 -1 0]": {"r²SCAN": -30, "HSE06": -31, "PBEsol": -29}, "[1 0 -1]": {"r²SCAN": 60, "HSE06": 65, "PBEsol": 53}, "[1 0 1], [0 1 -1]": {"r²SCAN": -20, "HSE06": -23, "PBEsol": -15}, "[0 1 1]": {"r²SCAN": 10, "HSE06": 12, "PBEsol": 7}}}, "classical_rates_with_an_assumed_prefactor_of_1e13_per_s": {"at_400_°C": {"log10_of_hops_per_s": {"r²SCAN": 1.4, "HSE06": 0.8, "PBEsol": 3.4}, "factor_at_1_GPa_of_pressure": {"r²SCAN": 1.2, "HSE06": 1.2, "PBEsol": 1.2}, "range_of_the_methods_in_decades": 2.6}}}, "agreement_of_the_methods": "Each of the defect's volumes and slopes has 3 methods. Of the 13 that aren't close to zero, they agree on every sign, and their range is a median 7% of the largest size.", "series_in_r²SCAN": {"hydrostatic_pressure": {"volume_change_%": [-1.5, 0.0, 1.5], "pressure_GPa": [2.31, 0.0, -2.16], "lowest_form": {"mean_distance_from_Cl_to_its_4_nearest_Y_Å": [2.619, 2.63, 2.642]}, "saddle": {"mean_distance_from_Cl_to_its_1_nearest_O_Å": [1.682, 1.685, 1.689]}, "barrier_eV": [1.52, 1.545, 1.569]}, "biaxial_strain_on_(0 0 1)_unless_another_is_named": {"strain_%": [-2.0, -1.0, 0.0, 1.0, 2.0], "stress_GPa": [-4.7, -2.29, 0.0, 2.16, 4.2], "volume_change_per_unit_strain": 0.99, "lowest_form": {"plane": ["(0 0 1)", "(0 0 1)", null, "(1 0 0)", "(1 0 0)"], "mean_distance_from_Cl_to_its_4_nearest_Y_Å": [2.617, 2.623, 2.63, 2.638, 2.647]}, "saddle": {"plane": ["(0 1 0)", "(0 1 0)", null, "(1 0 0)", "(1 0 0)"], "mean_distance_from_Cl_to_its_1_nearest_O_Å": [1.68, 1.683, 1.685, 1.69, 1.693]}, "barrier_eV": [1.545, 1.549, 1.545, 1.577, 1.594]}, "uniaxial_stress_along_[1 1 0]_unless_another_is_named": {"strain_%": [-1.0, 0.0, 1.0], "stress_GPa": [-1.81, 0.0, 1.76], "volume_change_per_unit_strain": 0.4, "lowest_form": {"direction": ["[1 -1 0]", null, "[0 1 -1]"], "mean_distance_from_Cl_to_its_4_nearest_Y_Å": [2.626, 2.63, 2.637]}, "saddle": {"direction": ["[1 0 -1]", null, "[1 -1 0]"], "mean_distance_from_Cl_to_its_1_nearest_O_Å": [1.679, 1.685, 1.686]}, "barrier_eV": [1.518, 1.545, 1.546]}}, "run_times": ["r²SCAN relaxation and search for lower states of the perfect supercell, in the DFT code (160 atoms): 117 s on 16 vCPUs (AMD EPYC).", "r²SCAN relaxation and search for lower states, in the DFT code (161 atoms): 171 s on 16 vCPUs (AMD EPYC).", "r²SCAN relaxations and searches for lower states under strain of the perfect supercell, in the DFT code, 7 runs (160 atoms): 215 to 550 s each on 16 vCPUs (AMD EPYC).", "r²SCAN relaxations and searches for lower states under strain, in the DFT code (161 atoms): 2,120 s on 16 vCPUs (AMD EPYC 9755).", "r²SCAN saddle search and search for lower states, in the DFT code (161 atoms): 1,976 s on 16 vCPUs (Intel Xeon).", "r²SCAN saddle searches and searches for lower states under strain, in the DFT code (161 atoms): 2,462 s on 16 vCPUs (AMD EPYC 9755).", "HSE06 relaxation and search for lower states of the perfect supercell, in the DFT code (160 atoms): 39 s on one H200.", "HSE06 relaxation and search for lower states, in the DFT code (161 atoms): 39 s on one H100.", "HSE06 saddle search and search for lower states, in the DFT code (161 atoms): 67 s on one H100.", "PBEsol relaxation and search for lower states of the perfect supercell, in the DFT code (160 atoms): 136 s on 8 vCPUs (AMD EPYC).", "PBEsol relaxation and search for lower states, in the DFT code (161 atoms): 191 s on 8 vCPUs (AMD EPYC 9755).", "PBEsol saddle search and search for lower states, in the DFT code (161 atoms): 305 s on 8 vCPUs (AMD EPYC 9755)."]}